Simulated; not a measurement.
{"formula": "SrEuCu2Sn4", "space_group": "Amm2", "property": "Bader charges", "method": {"name": "r²SCAN, with Bader's analysis of the density", "program": "our DFT code", "known_error": "In our tests on over 100 crystals, our DFT code's and VASP's mean charges of an element differed by 0.01 e in the median, and by about 0.3 e at most, in perchlorates, where our DFT code's match a calculation with all the electrons."}, "notes": ["Sites are numbered by element in the order of the structure's list, and are given only where an element's atoms differ by 0.05 e or more.", "A Bader charge is not an oxidation state: in a salt it's usually smaller, and in an alloy it also counts how the atoms share the space.", "Our own script averages the atoms' charges, and gives any maximum of the density on a bond between two like atoms of a non-metal or metalloid to those atoms.", "Electrons between the atoms, as in an electride, count as an atom's unless the density has a maximum there.", "The values leave out spin–orbit coupling.", "The remaining notes are on the crystal's structure and ground state.", "r²SCAN puts Eu's filled 4f levels too high, which narrows the gap of a compound of divalent Eu or closes it, and its volume can be 5% too small.", "r²SCAN can choose the wrong magnetic order in a metal."], "structure": {"cell": {"a": 4.526, "b": 4.559, "c": 19.323}, "sites": [["Sr", "2a", 0, 0, 0], ["Eu", "2b", 0.5, 0, 0.2161], ["Cu", "2a", 0, 0, 0.7827], ["Cu", "2b", 0.5, 0, 0.4321], ["Sn", "2a", 0, 0, 0.357], ["Sn", "2a", 0, 0, 0.652], ["Sn", "2b", 0.5, 0, 0.5653], ["Sn", "2b", 0.5, 0, 0.8562]], "relaxed_in": "r²SCAN", "starting_structure": "a calculated one from the Open Quantum Materials Database"}, "values": {"mean_charges_e": {"Sr": 1.38, "Eu": 1.33, "Cu": -0.43, "Sn": -0.46}, "charges_of_unlike_sites_e": {"Sn1": -0.22, "Sn2": -0.68, "Sn3": -0.73, "Sn4": -0.23}, "mean_basin_volumes_Å3": {"Sr": 20.1, "Eu": 22.1, "Cu": 18.1, "Sn": 30.2}}, "ground_state": {"method": "r²SCAN", "program": "our DFT code", "energy_above_hull_meV_per_atom": 0, "magnetic_order": "antiferromagnetic"}, "notes_on_the_results": {"notes": ["The remaining notes are on the crystal's structure and ground state.", "Spin–orbit coupling takes the ground state's density of states at the Fermi level from 0.36 to 0.44 per eV per atom."]}, "run_times": {"this_property": ["Our DFT code, r²SCAN single point with Bader charges (16 atoms, 288 k-points, spin-polarised): 78 s on 16 vCPUs (AMD EPYC)."]}}